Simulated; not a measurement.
{"formula": "Bi", "space_group": "R-3m", "property": "relaxed structure and ground state", "method": {"name": "revPBE", "program": "dft", "in_general": "The crystal is relaxed with density functional theory in a plane-wave PAW code, using revPBE, a GGA functional, with spin. DFT starts from a learned potential's guess (PET-MAD or PET-OMat) where that lies near the starting structure, and from the starting structure too where the guess goes far. A few collinear magnetic orders are tried wherever a moment survives, and the relaxation keeps the starting symmetry unless such an order lowers it. All this is at 0 K, for perfectly ordered crystals, without zero-point energy, spin–orbit coupling, a Hubbard U or long-range dispersion forces."}, "structure": {"cell": {"a": 4.595, "c": 12.598}, "sites": [["Bi", "6c", 0, 0, 0.2314]], "relaxed_in": "revPBE", "starting_structure": "a measured one from the Crystallography Open Database", "before_relaxation": {"space_group": "R-3m", "cell": {"a": 4.546, "c": 11.862}, "sites": [["Bi", "6c", 0, 0, 0.2339]]}}, "values": {"volume_Å3_per_atom": 38.4, "density_g_per_cm3": 9.04, "formation_energy_eV_per_atom": 0.0, "band_gap_eV": 0.0, "magnetic_order": "none"}, "measured": ["Measured at 298 K: a = 4.546 Å and c = 11.862 Å (Schiferl and Barrett, Journal of Applied Crystallography, 1969; COD 9009658). The relaxed volume is 8.5% larger. In the measured cell, the relaxed fractional coordinates put every atom within 0.03 Å of its measured place."], "notes_on_the_results": {"notes": ["Relaxed Bi: space group R-3m, 2 atoms in the primitive cell, 38.40 Å³ per atom, 9.04 g/cm³", "Neighbours: Bi has 6 Bi (3 at 3.11 and 3 at 3.69 Å) [octahedron, uneven bonds, angles 77 to 95°].", "The strongest bonds, judged by their lengths, form layers, and the shortest contact between those is Bi–Bi at 3.69 Å.", "Formation energy: 0.000 eV per atom, from rhombohedral Bi (space group R-3m).", "Magnetism: no moments survive from a start with parallel spins.", "Band gap (revPBE): none, as the valence and conduction bands overlap, by at least 0.37 eV. The density of states at the Fermi level, averaged over about 0.1 eV, is 0.12 per eV per atom."]}, "run_times": {"this_calculation": ["revPBE single point (2 atoms, 5×5×5 k-mesh, spin-polarised): 2 s on 4 vCPUs (AMD EPYC).", "revPBE relaxation, 2 runs (2 atoms): 21 s (11×11×11 k-mesh, 10 steps) and 46 s (15×15×15 k-mesh, 6 steps) on 4 vCPUs.", "revPBE single point with band energies, 4 runs (2 atoms, 9×9×9 k-mesh): from 2 s (bands at 65 k-points) to 9 s (bands at 1,026 k-points) on 4 vCPUs, summing to 20 s.", "Together these used 5.9 vCPU-minutes."]}}